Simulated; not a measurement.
{"formula": "GdY3V4O16", "space_group": "C222", "property": "lattice thermal conductivity", "of": {"temperature_K": 300}, "method": {"name": "the phonons' Boltzmann equation with three-phonon, four-phonon and isotope scattering but none by spins, and wave-like tunnelling between branches, on forces from r²SCAN", "program": "The DFT code, phono3py 4.13 and FourPhonon 1.3, with our own scripts for the force constants", "known_error": "In our test of r²SCAN near 300 K on 44 crystals that are bonded in three dimensions, it lay typically 13% above single crystals' measured values and 50% above polycrystals', and one in ten was off by a factor of 2. None of those was a metal or a magnet, or held hydrogen."}, "notes": ["Gd and Y are ordered here on sites with like surroundings, over which a real sample may mix them at random. The conductivity is the ordered model's. Scattering by disorder is left out, so the disordered alloy's may be several times lower, above all where it mixes unlike masses.", "The conductivity is a mean over directions, for the perfect lattice as it is at 0 K, whether or not that survives to this temperature.", "The force constants were fitted to the forces in 70 randomly displaced supercells, with Born charges found by perturbation theory with PBEsol+U, on the crystal as relaxed in that, with a U of 2.4 eV on V.", "The forces are those of the ferromagnetic state that was calculated, at 0 K. Heat that the spins carry is left out, and so is their scattering of phonons. That scattering would lower the lattice's part, above all where the spins are disordered. In our test at 300 K, MnF₂, MnO and MnTe, and NiO and Fe₂O₃ with a U, came out at 0.7 to 1.4 times their measured conductivities, but Cr₂O₃ at 3.4 times.", "The strongest bonds set the cubic forces' share, which says little of a loosely held atom.", "The carriers' medians are weighted by the heat that each mode carries, and that of the free path needn't be the product of the other two. These medians follow whichever modes still carry the heat, so more scattering can raise them.", "Branches are counted from the lowest at each wavevector.", "The phonons' mesh has 350 wavevectors, and a listed mode's share of the heat is that of all its equivalent wavevectors together. The modes nearest Γ also stand for the longer waves that the mesh misses, so their shares, and those of the lowest frequencies, depend on the mesh.", "Tunnelling between branches is in the conductivity, and is left out of the shares of the heat and of the medians.", "An element's sites are numbered in the order in which the structure lists them.", "The heat capacity and the diffusivity too are the vibrations' alone.", "Wavevectors q are in the reciprocal axes of the conventional cell.", "The remaining notes are on the crystal's structure and ground state.", "In a wide-gap oxide of Ti, V, Nb, Ta, Mo or W, the gap in r²SCAN is typically 0 to 15% below the measured edge of absorption, by our tests.", "r²SCAN can choose the wrong magnetic order, or give one to a crystal that really has none."], "caution": "The crystal's structure or ground state is in some doubt; see the notes after the results.", "values": {"conductivity_W_per_m_K": 6.6, "conductivity_by_axis_W_per_m_K": {"a": 7.9, "b": 6.0, "c": 6.0}, "isotopically_pure_conductivity_W_per_m_K": 6.7, "conductivity_in_100_nm_grains_W_per_m_K": 4.8, "conductivity_by_axis_within_one_100_nm_grain_W_per_m_K": {"a": 6.0, "b": 4.2, "c": 4.2}, "frequency_below_which_heat_is_carried_in_100_nm_grains_cm-1": {"50%": 78, "90%": 301}, "percent_of_heat_by_the_lowest_three_branches_in_100_nm_grains": 61, "lattice_thermal_diffusivity_mm2_per_s": 2.9, "isochoric_heat_capacity_MJ_per_m3_K": 2.29, "heat_carriers": {"median_free_path_nm": 33, "median_speed_km_per_s": 3.3, "median_lifetime_ps": 8.2, "percent_of_heat_capacity_that_carries_half_the_heat": 1.1}, "frequency_below_which_heat_is_carried_cm-1": {"50%": 69, "90%": 196}, "percent_of_heat_by_frequency_cm-1": {"0 to 50": 31, "50 to 100": 45, "100 to 150": 8, "150 to 200": 7, "200 to 250": 1, "250 to 300": 1, "300 to 350": 3, "over 350": 4}, "percent_of_heat_by_branch": {"1": 28, "2": 23, "3": 20, "4": 4, "5": 3, "6": 1, "7 to 72": 20}, "modes_that_carry_the_most_heat": [{"branch": 3, "at": "q = (1/7, 1/5, 0)", "equivalent_wavevectors": 4, "frequency_cm-1": 70, "speed_km_per_s": 7.2, "lifetime_ps": 12, "percent_of_heat": 2.4}, {"branch": 3, "at": "q = (1/7, 0, 1/5)", "equivalent_wavevectors": 4, "frequency_cm-1": 71, "speed_km_per_s": 7.1, "lifetime_ps": 11, "percent_of_heat": 2.2}, {"branch": 3, "at": "q = (0, 0, 1/5)", "equivalent_wavevectors": 2, "frequency_cm-1": 40, "speed_km_per_s": 5.9, "lifetime_ps": 30, "percent_of_heat": 2.2}, {"branch": 3, "at": "q = (0, 1/5, 0)", "equivalent_wavevectors": 2, "frequency_cm-1": 40, "speed_km_per_s": 5.9, "lifetime_ps": 30, "percent_of_heat": 2.2}, {"branch": 1, "at": "q = (1/7, 1/5, 1/5)", "equivalent_wavevectors": 8, "frequency_cm-1": 30, "speed_km_per_s": 2.7, "lifetime_ps": 37, "percent_of_heat": 1.9}, {"branch": 3, "at": "q = (1/7, 0, 0)", "equivalent_wavevectors": 2, "frequency_cm-1": 63, "speed_km_per_s": 8.0, "lifetime_ps": 12, "percent_of_heat": 1.9}, {"branch": 1, "at": "q = (0, 2/5, 1/5)", "equivalent_wavevectors": 4, "frequency_cm-1": 42, "speed_km_per_s": 5.3, "lifetime_ps": 20, "percent_of_heat": 1.7}, {"branch": 1, "at": "q = (0, 1/5, 2/5)", "equivalent_wavevectors": 4, "frequency_cm-1": 41, "speed_km_per_s": 5.3, "lifetime_ps": 19, "percent_of_heat": 1.6}], "heat_capacity_weighted_anharmonic_linewidth_percent_of_frequency": 2.1, "cubic_forces_at_classical_thermal_displacements_percent_of_harmonic": 13, "four_phonon_percent_of_heat_carrying_phonons_scattering": 7, "tunnelling_percent_of_conductivity": 9}, "structure": {"cell": {"a": 6.298, "b": 10.111, "c": 10.114}, "sites": [["Gd", "2a", 0, 0, 0], ["Y", "2c", 0.5, 0, 0.5], ["Y", "4k", 0.25, 0.25, 0.2511], ["V", "2b", 0, 0.5, 0], ["V", "2d", 0, 0, 0.5], ["V", "4k", 0.25, 0.25, 0.7475], ["O", "8l", 0.0759, 0.1591, 0.8394], ["O", "8l", 0.0763, 0.3421, 0.6564], ["O", "8l", 0.1717, 0.4076, 0.0923], ["O", "8l", 0.1733, 0.0918, 0.4081]], "relaxed_in": "r²SCAN", "starting_structure": "a calculated one from the Materials Project"}, "ground_state": {"method": "r²SCAN", "program": "dft", "energy_above_hull_meV_per_atom": 1, "magnetic_order": "ferromagnetic", "kind_of_order_is_decided_in_this_method": false}, "notes_on_the_results": {"notes": ["The conductivity would be 8% higher without four-phonon scattering, and 1% higher in the relaxation-time approximation.", "Our own correction for the longest sound waves, which phono3py's mesh samples poorly, gives 11% of the conductivity.", "The grains' walls are taken to scatter every phonon. The conductivity in grains includes 0.62 W/(m K) of tunnelling, which was calculated again with the walls' scattering added to the modes' widths. The values by axis within one grain include tunnelling.", "Tunnelling isn't calculated again for the mean values without four-phonon scattering and with one isotope of each element, but is held at 0.62 W/(m K).", "By the fitted force constants, the lowest optical mode at Γ is 87 cm⁻¹, with 76% of its kinetic energy on O (25% on O2 and 20% on O4) and 11% on Gd; and the lowest mode of the waves that double the cell, at q = (0, 0, 1/2), is 50 cm⁻¹, moving the atoms mostly along a, with 38% of its kinetic energy on Gd, 24% on O (12% on O3), 20% on V (10% on V1) and 18% on Y (18% on Y2). A mode can be low because its atoms are heavy, so these shares needn't show which atom is held most loosely.", "A separate calculation of its harmonic spectrum, by frozen waves, found no imaginary mode at its own wavevectors.", "The remaining notes are on the crystal's structure and ground state.", "The magnetic order is undecided, since the lowest states are too close to rank with confidence."]}, "run_times": {"this_property": ["Drawing of randomly displaced supercells: 2 s on 4 vCPUs (Intel Xeon).", "r²SCAN single point, 74 runs (spin-polarised): from 13 s (72 atoms, 2 k-points) to 1.9 min (120 atoms, 6 k-points) on 16 vCPUs (Intel Xeon), summing to 58 min.", "PBEsol+U single point (24 atoms, 32 k-points, spin-polarised): 30 s on 4 vCPUs (Intel Xeon).", "PBEsol+U single point (24 atoms, 120 k-points, spin-polarised): 27 s on 16 vCPUs (Intel Xeon).", "PBEsol+U relaxation (24 atoms, 32 k-points, spin-polarised, 6 steps): 24 s on 16 vCPUs (Intel Xeon).", "PBEsol+U single point with band energies, 2 runs (24 atoms, 120 k-points, spin-polarised): 38 s (bands at 4 k-points) and 1.8 min (bands at 56 k-points) on 16 vCPUs (Intel Xeon).", "PBEsol+U DFPT permittivity and Born charges with their ground state (24 atoms, 48 k-points, further k-points of its own for the field's response, spin-polarised): 2.1 min on 16 vCPUs (Intel Xeon).", "phono3py and FourPhonon, phonon Boltzmann transport with three-phonon scattering and randomly sampled four-phonon processes, after a fit of force constants to given forces (24 atoms, 350 three-phonon q-points): 6.3 min on 16 vCPUs (Intel Xeon).", "Together these used 19 vCPU-hours."]}}